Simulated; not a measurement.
{"series": "Fluorite oxides with 2 La on cation sites and 2 Ta on cation sites, in a cell of 32 formula units, stress-free", "what_changes": "the host", "about": "These values are gathered from the members' own records, and the series may have further members that aren't given here. A pair of members is compared in the methods that have both. The methods disagree on it if two put it in opposite orders, each by more than any stated margin, and it's otherwise too close to tell if one is within that margin. Signs are counted likewise. A percentage is null where the mean size is within the margin. Agreement between methods doesn't show that they're right.", "quantities": [{"quantity": "the monoclinic (P2₁/c) phase's energy over the polar phase's, in meV per formula unit", "methods_and_checks": ["DFT, from structures that the learned potential PET-MAD proposed. Each semilocal functional has its own relaxations, and any other method is a single point on those of r²SCAN+rVV10. The nearest checks against measurements follow, for r²SCAN+rVV10. The tetragonal phase's energy over the monoclinic's at 0 K, against the heats of that change in hot HfO2 and ZrO2: 28% too high on 2 values (mark 30%); the change is 98% off. This missed our marks. Whether the dopants with which one lab found a high remanent polarisation (Y, La, Sr, Ba, Nd, Sm and Er) favour polar over monoclinic HfO2, at 6.25%, more than those with a low one (Al, Ga, In, Mg, Co and Ni): 42 of 42 pairs go the right way. This met our marks. The order within either group wasn't tested. Which way HfO2's phases move with more Y, Sr, Ba, Mg or Ce, against experiment: 5 of 6 go the right way. This met our marks. The wrong one is Mg's."], "members": [{"member": "Hf0.5Zr0.5O2", "r²SCAN+rVV10": -19.8, "r²SCAN": -36.9, "PBEsol": -37.5, "LDA": -24.2, "HSE06": -46.3}, {"member": "HfO2", "r²SCAN+rVV10": -23.7, "r²SCAN": -41.0, "PBEsol": -40.7, "LDA": -28.3, "HSE06": -49.3}, {"member": "ZrO2", "r²SCAN+rVV10": -16.2, "r²SCAN": -32.0, "PBEsol": -34.5, "LDA": -20.6, "HSE06": -41.9}], "agreement": {"margin": 2.0, "all methods": {"on_each_member's_sign": {"agree": 3, "disagree": 0}, "on_each_pair's_order": {"agree": 3, "disagree": 0}}, "r²SCAN against r²SCAN+rVV10": {"on_each_member's_sign": {"agree": 3, "disagree": 0}, "on_each_pair's_order": {"agree": 3, "disagree": 0}, "mean_difference": -16.7, "mean_absolute_difference_as_percent_of_the_mean_size": 84.1, "mean_absolute_difference_in_changes_between_members_as_percent_of_their_mean_size": 20.0}, "PBEsol against r²SCAN+rVV10": {"on_each_member's_sign": {"agree": 3, "disagree": 0}, "on_each_pair's_order": {"agree": 3, "disagree": 0}, "mean_difference": -17.7, "mean_absolute_difference_as_percent_of_the_mean_size": 88.8, "mean_absolute_difference_in_changes_between_members_as_percent_of_their_mean_size": 17.3}, "LDA against r²SCAN+rVV10": {"on_each_member's_sign": {"agree": 3, "disagree": 0}, "on_each_pair's_order": {"agree": 3, "disagree": 0}, "mean_difference": -4.47, "mean_absolute_difference_as_percent_of_the_mean_size": 22.4, "mean_absolute_difference_in_changes_between_members_as_percent_of_their_mean_size": 2.7}, "HSE06 against r²SCAN+rVV10": {"on_each_member's_sign": {"agree": 3, "disagree": 0}, "on_each_pair's_order": {"agree": 3, "disagree": 0}, "mean_difference": -25.9, "mean_absolute_difference_as_percent_of_the_mean_size": 130.3, "mean_absolute_difference_in_changes_between_members_as_percent_of_their_mean_size": 12.0}}}, {"quantity": "the tetragonal (P4₂/nmc) phase's energy over the polar phase's, in meV per formula unit", "methods_and_checks": ["DFT, from structures that the learned potential PET-MAD proposed. Each semilocal functional has its own relaxations, and any other method is a single point on those of r²SCAN+rVV10. The nearest checks against measurements follow, for r²SCAN+rVV10. The tetragonal phase's energy over the monoclinic's at 0 K, against the heats of that change in hot HfO2 and ZrO2: 28% too high on 2 values (mark 30%); the change is 98% off. This missed our marks. Whether the dopants with which one lab found a high remanent polarisation (Y, La, Sr, Ba, Nd, Sm and Er) favour polar over monoclinic HfO2, at 6.25%, more than those with a low one (Al, Ga, In, Mg, Co and Ni): 42 of 42 pairs go the right way. This met our marks. The order within either group wasn't tested. Which way HfO2's phases move with more Y, Sr, Ba, Mg or Ce, against experiment: 5 of 6 go the right way. This met our marks. The wrong one is Mg's."], "members": [{"member": "Hf0.5Zr0.5O2", "r²SCAN+rVV10": 25.6, "r²SCAN": 27.3, "PBEsol": 23.9, "LDA": 13.9, "HSE06": 27.7}, {"member": "HfO2", "note": "Its own record lists a doubt. The cell that is listed as tetragonal is so only on average. It has distorted with the cell's own period, and only 46% of the Hf and Zr that could have eight bonds keep them. An undistorted tetragonal phase would lie higher.", "r²SCAN+rVV10": 42.9, "r²SCAN": 41.4, "PBEsol": 37.7, "LDA": 34.4, "HSE06": 38.3}, {"member": "ZrO2", "r²SCAN+rVV10": 7.6, "r²SCAN": 9.5, "PBEsol": 8.0, "LDA": -5.8, "HSE06": 12.1}], "agreement": {"margin": 2.0, "all methods": {"on_each_member's_sign": {"agree": 2, "disagree": 1}, "on_each_pair's_order": {"agree": 3, "disagree": 0}}, "r²SCAN against r²SCAN+rVV10": {"on_each_member's_sign": {"agree": 3, "disagree": 0}, "on_each_pair's_order": {"agree": 3, "disagree": 0}, "mean_difference": 0.7, "mean_absolute_difference_as_percent_of_the_mean_size": 6.7, "mean_absolute_difference_in_changes_between_members_as_percent_of_their_mean_size": 9.6}, "PBEsol against r²SCAN+rVV10": {"on_each_member's_sign": {"agree": 3, "disagree": 0}, "on_each_pair's_order": {"agree": 3, "disagree": 0}, "mean_difference": -2.17, "mean_absolute_difference_as_percent_of_the_mean_size": 9.6, "mean_absolute_difference_in_changes_between_members_as_percent_of_their_mean_size": 15.9}, "LDA against r²SCAN+rVV10": {"on_each_member's_sign": {"agree": 2, "disagree": 1}, "on_each_pair's_order": {"agree": 3, "disagree": 0}, "mean_difference": -11.2, "mean_absolute_difference_as_percent_of_the_mean_size": 44.2, "mean_absolute_difference_in_changes_between_members_as_percent_of_their_mean_size": 13.9}, "HSE06 against r²SCAN+rVV10": {"on_each_member's_sign": {"agree": 3, "disagree": 0}, "on_each_pair's_order": {"agree": 3, "disagree": 0}, "mean_difference": 0.667, "mean_absolute_difference_as_percent_of_the_mean_size": 14.7, "mean_absolute_difference_in_changes_between_members_as_percent_of_their_mean_size": 25.8}}}, {"quantity": "the polar phase's gap, in eV", "methods_and_checks": ["DFT, from structures that the learned potential PET-MAD proposed. Each semilocal functional has its own relaxations, and any other method is a single point on those of r²SCAN+rVV10. The gap counts a defect's level. The nearest checks against measurements follow. The HSE06 gap, against a film of Hf0.5Zr0.5O2: 6% too high on 1 value (mark 10%). This met our marks."], "members": [{"member": "Hf0.5Zr0.5O2", "r²SCAN+rVV10": 4.12, "r²SCAN": 4.14, "PBEsol": 3.63, "LDA": 3.62, "HSE06": 5.26}, {"member": "HfO2", "r²SCAN+rVV10": 4.16, "r²SCAN": 4.17, "PBEsol": 3.67, "LDA": 3.65, "HSE06": 5.31}, {"member": "ZrO2", "r²SCAN+rVV10": 4.11, "r²SCAN": 4.12, "PBEsol": 3.6, "LDA": 3.59, "HSE06": 5.22}], "agreement": {"margin": 0.03, "all methods": {"on_each_member's_sign": {"agree": 3, "disagree": 0}, "on_each_pair's_order": {"agree": 1, "disagree": 0, "too_close_to_tell": 2}}, "r²SCAN against r²SCAN+rVV10": {"on_each_member's_sign": {"agree": 3, "disagree": 0}, "on_each_pair's_order": {"agree": 1, "disagree": 0, "too_close_to_tell": 2}, "mean_difference": 0.0133, "mean_absolute_difference_as_percent_of_the_mean_size": 0.3, "mean_absolute_difference_in_changes_between_members_as_percent_of_their_mean_size": 20.0}, "PBEsol against r²SCAN+rVV10": {"on_each_member's_sign": {"agree": 3, "disagree": 0}, "on_each_pair's_order": {"agree": 2, "disagree": 0, "too_close_to_tell": 1}, "mean_difference": -0.497, "mean_absolute_difference_as_percent_of_the_mean_size": 12.0, "mean_absolute_difference_in_changes_between_members_as_percent_of_their_mean_size": 40.0}, "LDA against r²SCAN+rVV10": {"on_each_member's_sign": {"agree": 3, "disagree": 0}, "on_each_pair's_order": {"agree": 1, "disagree": 0, "too_close_to_tell": 2}, "mean_difference": -0.51, "mean_absolute_difference_as_percent_of_the_mean_size": 12.3, "mean_absolute_difference_in_changes_between_members_as_percent_of_their_mean_size": 40.0}, "HSE06 against r²SCAN+rVV10": {"on_each_member's_sign": {"agree": 3, "disagree": 0}, "on_each_pair's_order": {"agree": 2, "disagree": 0, "too_close_to_tell": 1}, "mean_difference": 1.13, "mean_absolute_difference_as_percent_of_the_mean_size": 27.4, "mean_absolute_difference_in_changes_between_members_as_percent_of_their_mean_size": 80.0}}}, {"quantity": "the barrier to uniform reversal by the tetragonal structure, in meV per formula unit", "methods_and_checks": ["DFT, from structures that the learned potential PET-MAD proposed. Each semilocal functional has its own relaxations, and any other method is a single point on those of r²SCAN+rVV10. A barrier is its top over the starting state, so it leaves out the larger climb from any lower structure on the way. Barriers have no measured values. The nearest checks against measurements follow, for r²SCAN+rVV10. The steepest slope of a uniform reversal's energy against its polarisation, on the route where it's least, against the coercive fields along c of (111) HfO2 films with Ce, Y or Zr: 7.7 times as large on 5 values (mark 50%). This missed our marks. Films switch by nuclei and moving walls."], "members": [{"member": "Hf0.5Zr0.5O2", "r²SCAN+rVV10": 40.1, "r²SCAN": 38.2, "PBEsol": 38.1, "LDA": 36.5, "HSE06": 38.4}, {"member": "HfO2", "r²SCAN+rVV10": 59.2, "r²SCAN": 56.7, "PBEsol": 54.6, "LDA": 54.4, "HSE06": 53.3}, {"member": "ZrO2", "note": "Its own record lists a doubt. The free path reaches the same state as the route by the tetragonal structure over a lower top whose rows are also in step, so that band's barrier may be only an upper bound. The rest of the free path needn't be uniform, though.", "r²SCAN": 26.5, "PBEsol": 28.4, "LDA": 26.3, "HSE06": 27.3}]}, {"quantity": "the barrier to uniform reversal across the cation planes, in meV per formula unit", "methods_and_checks": ["DFT, from structures that the learned potential PET-MAD proposed. Each semilocal functional has its own relaxations, and any other method is a single point on those of r²SCAN+rVV10. A barrier is its top over the starting state, so it leaves out the larger climb from any lower structure on the way. Barriers have no measured values. The nearest checks against measurements follow, for r²SCAN+rVV10. The steepest slope of a uniform reversal's energy against its polarisation, on the route where it's least, against the coercive fields along c of (111) HfO2 films with Ce, Y or Zr: 7.7 times as large on 5 values (mark 50%). This missed our marks. Films switch by nuclei and moving walls."], "members": [{"member": "Hf0.5Zr0.5O2", "r²SCAN+rVV10": 134.0, "r²SCAN": 145.6, "PBEsol": 136.2, "LDA": 133.9, "HSE06": 164.3}, {"member": "HfO2", "r²SCAN+rVV10": 150.2, "r²SCAN": 162.1, "PBEsol": 151.1, "LDA": 148.8, "HSE06": 178.9}, {"member": "ZrO2", "r²SCAN+rVV10": 118.8, "r²SCAN": 130.3, "PBEsol": 122.8, "LDA": 121.0, "HSE06": 150.3}], "agreement": {"margin": 2.0, "all methods": {"on_each_member's_sign": {"agree": 3, "disagree": 0}, "on_each_pair's_order": {"agree": 3, "disagree": 0}}, "r²SCAN against r²SCAN+rVV10": {"on_each_member's_sign": {"agree": 3, "disagree": 0}, "on_each_pair's_order": {"agree": 3, "disagree": 0}, "mean_difference": 11.7, "mean_absolute_difference_as_percent_of_the_mean_size": 8.7, "mean_absolute_difference_in_changes_between_members_as_percent_of_their_mean_size": 1.3}, "PBEsol against r²SCAN+rVV10": {"on_each_member's_sign": {"agree": 3, "disagree": 0}, "on_each_pair's_order": {"agree": 3, "disagree": 0}, "mean_difference": 2.37, "mean_absolute_difference_as_percent_of_the_mean_size": 1.8, "mean_absolute_difference_in_changes_between_members_as_percent_of_their_mean_size": 9.9}, "LDA against r²SCAN+rVV10": {"on_each_member's_sign": {"agree": 3, "disagree": 0}, "on_each_pair's_order": {"agree": 3, "disagree": 0}, "mean_difference": 0.233, "mean_absolute_difference_as_percent_of_the_mean_size": 0.9, "mean_absolute_difference_in_changes_between_members_as_percent_of_their_mean_size": 11.5}, "HSE06 against r²SCAN+rVV10": {"on_each_member's_sign": {"agree": 3, "disagree": 0}, "on_each_pair's_order": {"agree": 3, "disagree": 0}, "mean_difference": 30.2, "mean_absolute_difference_as_percent_of_the_mean_size": 22.5, "mean_absolute_difference_in_changes_between_members_as_percent_of_their_mean_size": 8.9}}}, {"quantity": "the barrier on the lowest free path found, in meV per formula unit", "methods_and_checks": ["DFT, from structures that the learned potential PET-MAD proposed. Each semilocal functional has its own relaxations, and any other method is a single point on those of r²SCAN+rVV10. A barrier is its top over the starting state, so it leaves out the larger climb from any lower structure on the way. On a free path the rows of atoms needn't reverse in step, so its barrier depends on the cell's size. The main method is r²SCAN+rVV10. The other methods have only the saddle that is highest in the main one. Barriers have no measured values. The nearest checks against measurements follow, for r²SCAN+rVV10. The steepest slope of a uniform reversal's energy against its polarisation, on the route where it's least, against the coercive fields along c of (111) HfO2 films with Ce, Y or Zr: 7.7 times as large on 5 values (mark 50%). This missed our marks. Films switch by nuclei and moving walls."], "members": [{"member": "Hf0.5Zr0.5O2", "r²SCAN+rVV10": 34.3, "r²SCAN": 32.5, "PBEsol": 32.7, "LDA": 30.6, "HSE06": 32.1}, {"member": "HfO2", "note": "Its own record lists a doubt. r²SCAN+rVV10 found no saddle near the free path's top, which was only relaxed across PET-MAD's path, and wasn't relaxed in other functionals.", "r²SCAN+rVV10": 36.7, "HSE06": 33.6}, {"member": "ZrO2", "note": "Its rows are in step at its top.", "r²SCAN+rVV10": 23.3, "r²SCAN": 20.7, "PBEsol": 23.2, "LDA": 20.4, "HSE06": 22.1}], "agreement": {"margin": 2.0, "all methods": {"on_each_member's_sign": {"agree": 3, "disagree": 0}, "on_each_pair's_order": {"agree": 2, "disagree": 0, "too_close_to_tell": 1}}, "HSE06 against r²SCAN+rVV10": {"on_each_member's_sign": {"agree": 3, "disagree": 0}, "on_each_pair's_order": {"agree": 2, "disagree": 0, "too_close_to_tell": 1}, "mean_difference": -2.17, "mean_absolute_difference_as_percent_of_the_mean_size": 6.9, "mean_absolute_difference_in_changes_between_members_as_percent_of_their_mean_size": 14.2}, "r²SCAN against r²SCAN+rVV10": {"on_each_member's_sign": {"agree": 2, "disagree": 0}, "on_each_pair's_order": {"agree": 1, "disagree": 0}, "mean_difference": -2.2, "mean_absolute_difference_as_percent_of_the_mean_size": 7.6, "mean_absolute_difference_in_changes_between_members_as_percent_of_their_mean_size": 7.3}, "PBEsol against r²SCAN+rVV10": {"on_each_member's_sign": {"agree": 2, "disagree": 0}, "on_each_pair's_order": {"agree": 1, "disagree": 0}, "mean_difference": -0.85, "mean_absolute_difference_as_percent_of_the_mean_size": 3.0, "mean_absolute_difference_in_changes_between_members_as_percent_of_their_mean_size": 13.6}, "LDA against r²SCAN+rVV10": {"on_each_member's_sign": {"agree": 2, "disagree": 0}, "on_each_pair's_order": {"agree": 1, "disagree": 0}, "mean_difference": -3.3, "mean_absolute_difference_as_percent_of_the_mean_size": 11.5, "mean_absolute_difference_in_changes_between_members_as_percent_of_their_mean_size": 7.3}}}, {"quantity": "the polarisation that reverses by the tetragonal structure, in μC/cm²", "methods_and_checks": ["DFT, from structures that the learned potential PET-MAD proposed. Each semilocal functional has its own relaxations, and any other method is a single point on those of r²SCAN+rVV10. The nearest checks against measurements follow, for r²SCAN+rVV10. The polarisation by the tetragonal route, against spontaneous ones inferred from Y-doped HfO2 films: 12% off on 3 values (mark 20%). This met our marks. That polarisation, against √3 times the remanent one of (111) HfO2 films with Ce, Y or Zr: 2.1 times as large on 5 values (mark 20%); the changes are 46% off; 2 of 2 go the right way. This missed our marks. A remanent value counts only the part of a film that is polar and switches."], "members": [{"member": "Hf0.5Zr0.5O2", "r²SCAN+rVV10": 51.5, "r²SCAN": 49.3, "PBEsol": 51.9, "LDA": 54.1}, {"member": "HfO2", "r²SCAN+rVV10": 52.1, "r²SCAN": 49.8, "PBEsol": 52.2, "LDA": 54.7}, {"member": "ZrO2", "r²SCAN+rVV10": 51.3, "r²SCAN": 48.9, "PBEsol": 51.9, "LDA": 53.9}], "agreement": {"margin": 0.3, "all methods": {"on_each_member's_sign": {"agree": 3, "disagree": 0}, "on_each_pair's_order": {"agree": 0, "disagree": 0, "too_close_to_tell": 3}}, "r²SCAN against r²SCAN+rVV10": {"on_each_member's_sign": {"agree": 3, "disagree": 0}, "on_each_pair's_order": {"agree": 2, "disagree": 0, "too_close_to_tell": 1}, "mean_difference": -2.3, "mean_absolute_difference_as_percent_of_the_mean_size": 4.5, "mean_absolute_difference_in_changes_between_members_as_percent_of_their_mean_size": 25.0}, "PBEsol against r²SCAN+rVV10": {"on_each_member's_sign": {"agree": 3, "disagree": 0}, "on_each_pair's_order": {"agree": 0, "disagree": 0, "too_close_to_tell": 3}, "mean_difference": 0.367, "mean_absolute_difference_as_percent_of_the_mean_size": 0.7, "mean_absolute_difference_in_changes_between_members_as_percent_of_their_mean_size": 62.5}, "LDA against r²SCAN+rVV10": {"on_each_member's_sign": {"agree": 3, "disagree": 0}, "on_each_pair's_order": {"agree": 2, "disagree": 0, "too_close_to_tell": 1}, "mean_difference": 2.6, "mean_absolute_difference_as_percent_of_the_mean_size": 5.0, "mean_absolute_difference_in_changes_between_members_as_percent_of_their_mean_size": 0.0}}}, {"quantity": "the polarisation that reverses across the cation planes, in μC/cm²", "methods_and_checks": ["DFT, from structures that the learned potential PET-MAD proposed. Each semilocal functional has its own relaxations, and any other method is a single point on those of r²SCAN+rVV10. The nearest checks against measurements follow, for r²SCAN+rVV10. The polarisation by the tetragonal route, against spontaneous ones inferred from Y-doped HfO2 films: 12% off on 3 values (mark 20%). This met our marks. That polarisation, against √3 times the remanent one of (111) HfO2 films with Ce, Y or Zr: 2.1 times as large on 5 values (mark 20%); the changes are 46% off; 2 of 2 go the right way. This missed our marks. A remanent value counts only the part of a film that is polar and switches."], "members": [{"member": "Hf0.5Zr0.5O2", "r²SCAN+rVV10": 67.8, "r²SCAN": 69.3, "PBEsol": 67.7, "LDA": 67.5}, {"member": "HfO2", "r²SCAN+rVV10": 68.2, "r²SCAN": 69.8, "PBEsol": 68.3, "LDA": 67.9}, {"member": "ZrO2", "r²SCAN+rVV10": 67.2, "r²SCAN": 68.9, "PBEsol": 67.3, "LDA": 67.1}], "agreement": {"margin": 0.3, "all methods": {"on_each_member's_sign": {"agree": 3, "disagree": 0}, "on_each_pair's_order": {"agree": 3, "disagree": 0}}, "r²SCAN against r²SCAN+rVV10": {"on_each_member's_sign": {"agree": 3, "disagree": 0}, "on_each_pair's_order": {"agree": 3, "disagree": 0}, "mean_difference": 1.6, "mean_absolute_difference_as_percent_of_the_mean_size": 2.4, "mean_absolute_difference_in_changes_between_members_as_percent_of_their_mean_size": 20.0}, "PBEsol against r²SCAN+rVV10": {"on_each_member's_sign": {"agree": 3, "disagree": 0}, "on_each_pair's_order": {"agree": 3, "disagree": 0}, "mean_difference": 0.0333, "mean_absolute_difference_as_percent_of_the_mean_size": 0.1, "mean_absolute_difference_in_changes_between_members_as_percent_of_their_mean_size": 20.0}, "LDA against r²SCAN+rVV10": {"on_each_member's_sign": {"agree": 3, "disagree": 0}, "on_each_pair's_order": {"agree": 3, "disagree": 0}, "mean_difference": -0.233, "mean_absolute_difference_as_percent_of_the_mean_size": 0.3, "mean_absolute_difference_in_changes_between_members_as_percent_of_their_mean_size": 20.0}}}]}